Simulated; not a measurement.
{"formula": "HfH2Te", "space_group": "R3m", "property": "band gap", "method": {"name": "HSE06, without phonons or spin–orbit coupling, but for the values that name the coupling", "program": "dft", "known_error": "In our tests on 27 semiconductors to which it gave under 1 eV, HSE06 missed the measured gap by 0.2 eV on average."}, "notes": ["HSE06's band edges were sought on its k-mesh, at points where the ground state's bands lie at or near their edges, and where its own levels pointed to a narrower gap. So a place that symmetry doesn't fix is usually taken from those bands, and is only rough.", "The change that spin–orbit coupling makes to the gap is from HSE06 made self-consistent with it.", "In our tests on 16 gaps under 4 eV, HSE06 with the coupling was 0.2 eV narrower than measured on average, and it can be 1 eV narrower in an ionic crystal.", "Coordinates of k are in the reciprocal axes of the conventional cell."], "structure": {"cell": {"a": 3.581, "c": 14.941}, "sites": [["Hf", "3a", 0, 0, 0], ["H", "3a", 0, 0, 0.3179], ["H", "3a", 0, 0, 0.6195], ["Te", "3a", 0, 0, 0.8]], "relaxed_in": "r²SCAN", "starting_structure": "a calculated one from the Alexandria database"}, "values": {"band_gap_eV": 0.81, "gap_type": "indirect", "valence_top_at": "near k = (0.07, 0, 1.38)", "conduction_bottom_at": "near k = (0.13, 0.12, 1.5)", "least_direct_gap_eV": 1.32, "least_direct_gap_at": "near k = (0.06, 0, 0.6)", "band_gap_with_spin_orbit_eV": 0.63, "least_direct_gap_with_spin_orbit_eV": 1.22}, "ground_state": {"method": "r²SCAN", "program": "dft", "energy_above_hull_meV_per_atom": 0, "band_gap_eV": 0.55, "band_gap_with_spin_orbit_eV": 0.39, "magnetic_order": "none"}, "run_times": {"this_property": ["HSE06 single point with band energies, 2 runs (4 atoms): 21 s (108 k-points, bands at 4 k-points) and 25 s (320 k-points, bands at 6 k-points) on 16 vCPUs (Intel Xeon).", "HSE06+SOC single point with band energies (4 atoms, 108 k-points, bands at 4 k-points): 86 s on 16 vCPUs (Intel Xeon).", "Together these used 35 vCPU-minutes."]}}